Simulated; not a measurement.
{"step": "SiBrI2* → SiI2* + Br*", "face": "C54-TiSi₂(111)", "about": "Part of a network of reactions for the thermal atomic layer deposition of TiSi2 on itself. The slab was cut from the crystal at rev-vdW-DF2's lattice (a = 4.805, b = 8.267, c = 8.541 Å), and is 6.9 Å thick, with its lowest 42% of atoms held and Si outermost. In rev-vdW-DF2 it had the lowest surface energy of 26 endings of 9 low-index faces that aren't polar, each in its smallest cell, at chemical potentials midway between those of the film's equilibria with its two neighbouring solids. In rev-vdW-DF2's tests of this slab with Cl, CO and an adatom, a finer k-mesh than the energies' moved an energy of adsorption by up to 0.01 eV (1.1%), a wider cell (where the site was the same) by 0.006 eV (0.5%), and more held layers by 0.04 eV (3.5%), where the percentages are of those energies' mean size. The film is taken to be this form of the crystal, though it may grow in another, or be amorphous.", "method": "Plane-wave PAW DFT in our DFT code. rev-vdW-DF2 made the structures and vibrations, from starts that learned potentials proposed, and r²SCAN+rVV10, optB88-vdW and RPBE are single points on those structures. optB88-vdW is close kin to rev-vdW-DF2, so their agreement shows little, and RPBE has no dispersion, so it binds large fragments too weakly. A star marks what is adsorbed. Each fragment is alone in its cell on a clean face, where a film that grows is crowded and rough. Energies are electronic, with no zero-point energy unless they say so. The slab is Ti24Si48, with its lowest 30 atoms held, in a cell of 1.36 nm² by 22.5 Å, with a dipole correction. Its k-mesh is 2×2 shifted for structures and 3×3 for energies, which are extrapolated from a Gaussian smearing of 0.2 eV. Each energy had a search for lower electronic states. rev-vdW-DF2's also tested for a magnet, and the other methods have spin only where it found one. Wavenumbers are with the slab held still, so by the reduced mass the stretch of a bond to one of its atoms is too low, by up to about half where that atom is much the lighter. Reactants and products are each at their lowest found, and apart, from runs that aren't among those timed here. Atoms count as bonded within 1.22 times the sum of their covalent radii plus 0.1 Å, and hollows of different stacking aren't told apart.", "search": "The learned potential PET-MAD began 18 scans and 40 guesses with the bonds half made, and refined the lowest, which it also tried at 24 other places. Another learned potential climbed from 32 copies of the lowest tops. DFT tried 2 of the lowest paths, and a lower one may exist. Moves between sites and conformers are taken to be faster than the step. One calculator jumped between all these structures, which is the likely cause of any warning on its trajectory's energy.", "known_errors": ["Against 15 barriers of small molecules on Ru, Rh, Ir and NiAl, derived from measurements (three are those of functionals that match molecular beams, one of them RPBE), the mean absolute error was 0.41 eV (46% of the mean size) in rev-vdW-DF2, 0.50 (55%) in r²SCAN+rVV10, 0.35 (39%) in optB88-vdW and 0.16 (18%) in RPBE. On average rev-vdW-DF2 put the 7 from the gas 0.56 eV (77%) too low, the 5 splittings on the surface 0.29 eV (31%) too low and the 3 recombinations 0.28 eV (22%) too high. In rev-vdW-DF2, 29 differences between them of over 0.2 eV (0.87 on average) were 58% off, and 86% had the right sign. So rev-vdW-DF2 missed our pass mark (0.2 eV and 25%, with differences under 50% off and 85% right in sign). RPBE met it. Trends between faces are barely tested. No measured case had a halogen, a precursor or a large ligand, or was on Mo or a silicide.", "A random 162 steps were searched again on PET-MAD alone, about three times as hard and from another seed. In rev-vdW-DF2 its top was over 0.1 eV lower (about 14% of a typical barrier) in 24, and that much higher in 11. Only 10 of the lower ones were converged saddles that lead to the products, and those were at most 0.5 eV lower.", "As a test of the program alone, VASP made r²SCAN+rVV10 single points on the same structures for 1099 steps of smaller fragments without spin. Its barriers differed from our DFT code's by a mean 0.004 eV (0.6% of their mean size), and by at most 0.03."], "outcome": "The top is a saddle that was converged on DFT's forces, with a negative curvature along its mode. DFT relaxations from its two sides gave the structures before and after it. Those could stop at 0.05 eV/Å, so either may be a shelf and no true minimum.", "top_above_the_reactants_eV": {"rev-vdW-DF2": 0.15, "r²SCAN+rVV10": 0.17, "optB88-vdW": 0.15, "RPBE": 0.11, "range": "0.06 eV, 41% of their mean size (0.02 eV without RPBE)"}, "reaction_energy_eV": {"rev-vdW-DF2": -0.07, "r²SCAN+rVV10": -0.08, "optB88-vdW": -0.03, "RPBE": -0.1, "range": "0.07 eV, of values near zero (0.05 eV without RPBE)", "signs": "too near zero to tell"}, "rates": {"about": "By transition-state theory, at kT/h over the highest in free energy of the top and the two sides, with no tunnelling, diffusion or count of equivalent paths. Where two fragments meet, a constant is per site, and is to be multiplied by both coverages. The adsorbate's atoms vibrate harmonically on a rigid slab, with imaginary modes and those under 50 cm⁻¹ raised to that, which understates the entropy of what is loosely bound.", "°C": [200, 300, 400], "forward": {"rev-vdW-DF2_zero_point_change_to_the_top_eV": -0.01, "rev-vdW-DF2_prefactor_over_the_top_at_300_°C_per_s": "2.7e+12", "log10_rate_constant_per_s": {"rev-vdW-DF2": [10.9, 11.1, 11.3], "r²SCAN+rVV10": [10.7, 11.0, 11.3], "optB88-vdW": [10.9, 11.2, 11.4], "RPBE": [11.4, 11.6, 11.7], "range": [0.7, 0.6, 0.4], "range_without_RPBE": [0.2, 0.2, 0.1]}}, "backward": {"rev-vdW-DF2_zero_point_change_to_the_top_eV": 0.0, "rev-vdW-DF2_prefactor_over_the_top_at_300_°C_per_s": "1.9e+12", "log10_rate_constant_per_s": {"rev-vdW-DF2": [10.0, 10.4, 10.7], "r²SCAN+rVV10": [9.7, 10.1, 10.4], "optB88-vdW": [10.5, 10.8, 11.0], "RPBE": [10.1, 10.5, 10.8], "range": [0.8, 0.7, 0.6], "range_without_RPBE": [0.8, 0.7, 0.6]}}}, "in_rev-vdW-DF2": {"apart": {"SiBrI2*": "Si to 1 Si and 1 Ti; I to 1 Si", "Br*": "Br to 1 Si and 1 Ti", "SiI2*": "Si to 2 Si and 1 Ti"}, "along_the_path": {"before": {"eV_against_the_top_on_the_structures_mesh": -0.12, "parting_Br1–Si2_Å": 2.32, "bonded": "Si to 1 Si and 1 Ti"}, "top": {"eV_against_the_top_on_the_structures_mesh": 0.0, "parting_Br1–Si2_Å": 3.0, "bonded": "Br to 1 Si; Si to 1 Si and 1 Ti"}, "after": {"eV_against_the_top_on_the_structures_mesh": -0.11, "parting_Br1–Si2_Å": 4.31, "bonded": "Br to 1 Si and 1 Ti; Si to 1 Si and 1 Ti"}}, "at_the_top": {"bonds_to_the_slab_Å": {"Br1–Si(s)": [2.39], "Si2–Ti(s)": [2.5], "Si2–Si(s)": [2.57]}, "own_bonds_Å": {"Si2–I3": 2.51, "Si2–I4": 2.5}, "bader_charge_e": -0.71, "bader_charges_e": {"Br1": -0.58, "Si2": 0.7, "I3": -0.42, "I4": -0.42}, "work_function_eV": {"clean": 4.68, "with_it": 5.06}, "d_band_centre_of_the_bonded_atoms_when_clean_eV": 1.13, "largest_move_of_a_slab_atom_Å": 0.24, "wavenumbers_cm-1": "37i 19 25 32 53 56 64 103 132 177 319 359", "structure_Å": "Br1 0.00 0.00 2.45; Si2 -1.98 -2.04 1.48; I3 -3.75 -0.96 2.90; I4 -1.10 -3.90 2.90; Si(s) -0.52 0.31 0.14; Ti(s) -1.84 -1.71 -0.99; Si(s) -3.50 -3.49 0.00"}}, "run_times": ["a search for a fragment's poses with the learned potential PET-MAD (76 atoms): 494 s on 16 vCPUs (Intel Xeon).", "a search for a step's saddles with the learned potential PET-MAD (76 atoms): 1,155 s on 16 vCPUs (Intel Xeon).", "rev-vdW-DF2 search for a saddle and its ends in our DFT code, with the learned potential PET-MAD choosing the steps (76 atoms): 426 s on 16 vCPUs (AMD EPYC).", "rev-vdW-DF2 relaxation of a slab in our DFT code (72 atoms): 25 s on 16 vCPUs (AMD EPYC).", "rev-vdW-DF2 single point on a slab in our DFT code, with a search for lower electronic states, 3 runs (72 to 76 atoms): 15 to 303 s each on 16 vCPUs (AMD EPYC, Intel Xeon).", "r²SCAN+rVV10 single point on a slab in our DFT code, with a search for lower electronic states, 2 runs (72 to 76 atoms): 68 to 120 s each on 16 vCPUs (AMD EPYC).", "optB88-vdW single point on a slab in our DFT code, with a search for lower electronic states, 2 runs (72 to 76 atoms): 23 to 46 s each on 16 vCPUs (AMD EPYC).", "RPBE single point on a slab in our DFT code, with a search for lower electronic states, 2 runs (72 to 76 atoms): 31 to 109 s each on 16 vCPUs (AMD EPYC, Intel Xeon).", "searches for saddles and their ends with a learned potential, and not DFT (76 atoms): 7 s on one shared H100.", "rev-vdW-DF2 force constants of an adsorbate by finite differences in our DFT code (76 atoms): 852 s on 16 vCPUs (Intel Xeon)."]}